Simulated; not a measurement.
{"formula": "Rb3ZrF8", "space_group": "I-42m", "property": "band gap", "method": {"name": "HSE06, without phonons or spin–orbit coupling", "program": "The DFT code, with its own PAW data", "known_error": "We have no test on such magnets, and in our tests on 44 magnetic insulators of 3d metals HSE06 missed the measured gap by 0.7 eV on average."}, "notes": ["The remaining notes are on the crystal's structure and ground state.", "r²SCAN can give a metal moments that are too large, or that the real one lacks, and can choose the wrong order."], "caution": "The crystal's structure or ground state is in some doubt; see the notes after the results.", "values": {"band_gap_eV": 0.21, "gap_type": null, "least_direct_gap_eV": null, "sizes_of_the_largest_moments_within_atomic_spheres_μB": {"F": 0.23}}, "structure": {"cell": {"a": 6.816, "c": 9.235}, "sites": [["Rb", "2a", 0, 0, 0], ["Rb", "4d", 0, 0.5, 0.25], ["Zr", "2b", 0, 0, 0.5], ["F", "8i", 0.1183, 0.1183, 0.303], ["F", "8i", 0.2095, 0.2095, 0.551]], "relaxed_in": "r²SCAN", "starting_structure": "a calculated one from the Alexandria database"}, "ground_state": {"method": "r²SCAN", "program": "dft", "energy_above_hull_meV_per_atom": 50, "band_gap_eV": 0.0, "magnetic_order": "ferromagnetic", "kind_of_order_is_decided_in_this_method": false}, "notes_on_the_results": {"notes": ["By itself the majority spin has a gap of 8.84 eV, and the minority spin one of 0.21.", "The band edges were sought over the whole zone, but the least direct gap wasn't.", "HSE06's state is the lowest that the DFT code found in a search among other orbitals, spin states and valences, in the ground state's cell and magnetic order.", "It lies 3.7 meV per atom below the state that HSE06 reaches without a search, which has no gap.", "Its electrons have less symmetry than the structure, which wasn't relaxed in that state.", "A distortion would probably widen the gap.", "The search can miss a lower state, and doesn't try orders of the charges or orbitals that need a larger cell.", "The gap is from a k-mesh of 75 points, and changes by under 1% on one of 196.", "The remaining notes are on the crystal's structure and ground state.", "The magnetic order is undecided, since the lowest states are too close to rank with confidence.", "The ground state's Fermi level lies about 0.1 eV above a gap of about 0.5 eV, with 1 electron between them for every 12 atoms, and less than 0.1 eV below a gap of about 6.6 eV, with 1 hole between them for every 12 atoms. The crystal's carriers and moments are those of holes in its anions' p bands. A functional without exact exchange spreads such holes too far, and so can a hybrid on the same symmetric structure. A real crystal would probably trap them, on single anions or in bonds between two, and not be a magnetic metal."]}, "run_times": {"this_property": ["HSE06 single point (12 atoms, 75 k-points, spin-polarised): 39 s on 16 vCPUs (Intel Xeon).", "HSE06 search for a lower state of the electrons (12 atoms, 75 k-points, spin-polarised): 9.4 min on 16 vCPUs (Intel Xeon).", "HSE06 single point with a search for the band edges (12 atoms, 75 k-points, spin-polarised): 62 s on 16 vCPUs (Intel Xeon).", "HSE06 single point with a search for the band edges, on a denser k-mesh (12 atoms, 196 k-points, spin-polarised): 2.8 min on 16 vCPUs (Intel Xeon).", "Together these used 3.7 vCPU-hours."]}}